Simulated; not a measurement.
{"formula": "GaN", "space_group": "P6_3mc", "property": "the optical frequencies, with the atoms that move in each", "method": {"name": "lattice dynamics at Γ, starting from the crystal as relaxed in vdW-DF-cx", "program": "VASP 6.6.1", "run_in": "vdW-DF-cx", "as_run": ["VASP calculated the vibrations at Γ from displacements in vdW-DF-cx, for the relaxed crystal."], "in_general": "The harmonic frequencies at the zone centre of the primitive cell are calculated in the ground state's own method and magnetic order, for a metal or an insulator. They leave out the longitudinal shift, anharmonicity and the rest of the zone, so they can't show that a crystal is stable. Against 15 or more crystals' measurements, r²SCAN's and HSE06's highest frequency was typically 2 or 3% off, more if soft. Our DFT code gives the force constants, or VASP the forces on displaced atoms, from which our own scripts take them. The scripts impose the crystal's symmetry and the acoustic sum rule, and find the modes."}, "notes": ["VASP calculated the vibrations at Γ from displacements in vdW-DF-cx, for the relaxed crystal."], "structure": {"cell": {"a": 3.193, "c": 5.205}, "sites": [["Ga", "2b", "1/3", "2/3", 0], ["N", "2b", "1/3", "2/3", 0.3764]], "relaxed_in": "vdW-DF-cx", "starting_structure": "a calculated one from the Materials Project"}, "values": {"lowest_optical_vibration_at_Γ_in_cm⁻¹": 134, "highest_vibration_at_Γ_without_the_longitudinal_shift_in_cm⁻¹": 673}, "notes_on_the_results": {"notes": ["Optical vibrations at Γ in cm⁻¹, each with the element that has the largest share of its kinetic energy: 134 (×2, 88% Ga), 327 (100% Ga), 521 (83% N), 542 (×2, 83% N), 551 (×2, 88% N), 673 (100% N). In a polar crystal these are the transverse frequencies.", "Each element's frequency in cm⁻¹, if one of its atoms moved in every primitive cell, all in step, with the other atoms held, as a root mean square over sites and directions: Ga 243 and N 533. That leaves out the forces between an atom and its own copies, the nearest 3.2 Å away, so an atom that moved alone could be far faster. The root mean square of all the frequencies at Γ, with the three acoustic ones as zero, is 414 cm⁻¹."]}, "run_times": {"this_calculation": ["VASP, vdW-DF-cx forces in one displaced cell for Γ phonons, 4 runs (4 atoms, 405 k-points): 39 to 42 s each on 16 vCPUs (AMD EPYC), summing to 2.7 min."]}}